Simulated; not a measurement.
{"formula": "NiPO4", "space_group": "P2_1/c", "property": "magnetic ordering temperature, exchange couplings and magnons", "method": {"name": "r²SCAN+U (U = 2.4 eV on Ni) fit to collinear orders' energies, with a classical Monte Carlo", "program": "The DFT code and UppASD 6.0.2", "known_error": "On oxides and fluorides with a U it was mostly too low, and came within a quarter of the measured ordering temperature for 7 of 9 in our first test but only 1 of 11 in a second, where it gave 0.1 to 2 times the measured one, and it was far too high for a ferromagnetic iodide."}, "notes": ["The couplings are from the energies of collinear orders, with the relaxed crystal held. 14 runs were made, in cells of up to 48 atoms. The k-meshes have 16 to 36 points.", "The magnons are from linear spin-wave theory without anisotropy.", "The Curie–Weiss temperature is much rougher than an ordering temperature, and can have the wrong sign where couplings compete.", "A coupling's neighbours are the number of such pairs that an atom of its first site has, on average.", "With the same couplings, quantum spins S would have mean-field and Curie–Weiss temperatures (S + 1)/S times as large as these classical ones.", "With a U the couplings and magnons may still be too strong. Classical spins order too low, which can hide that in the temperature.", "The remaining notes are on the crystal's structure and ground state.", "In our tests on oxides, the gap in r²SCAN with a U missed measured ones by 0.5 eV on average, and was about as often too wide as too narrow.", "r²SCAN+U can choose the wrong magnetic order, or give one to a crystal that really has none."], "caution": "The crystal's structure or ground state is in some doubt; see the notes after the results.", "structure": {"cell": {"a": 4.985, "b": 9.984, "c": 8.689, "beta": 122.1}, "sites": [["Ni", "4e", 0.1673, 0.1722, 0.4654], ["P", "4e", 0.1275, 0.6012, 0.8031], ["O", "4e", 0.1275, 0.6506, 0.9706], ["O", "4e", 0.092, 0.0523, 0.2866], ["O", "4e", 0.1451, 0.1592, 0.8761], ["O", "4e", 0.4438, 0.645, 0.8266]], "relaxed_in": "r²SCAN+U (U = 2.4 eV on Ni)", "starting_structure": "a calculated one from the Alexandria database"}, "values": {"neel_temperature_K": 52, "mean_field_temperature_K": 108, "curie_weiss_temperature_K": -127, "model_keeps_the_order": true, "magnon_bandwidth_meV": 19, "fastest_magnon_speed_km_per_s": 12, "slowest_magnon_speed_km_per_s": 2.1, "mean_spins_with_what_they_induce_μB": {"Ni": 3.0}, "chief_couplings": [{"pair": "Ni–Ni", "distance_Å": 4.0, "neighbours": 1, "spins": "opposed", "J_meV": -2.2}, {"pair": "Ni–Ni", "distance_Å": 4.59, "neighbours": 1, "spins": "opposed", "J_meV": -7.4}, {"pair": "Ni–Ni", "distance_Å": 4.61, "neighbours": 2, "spins": "parallel", "J_meV": 0.04}, {"pair": "Ni–Ni", "distance_Å": 4.81, "neighbours": 2, "spins": "parallel", "J_meV": -0.8}, {"pair": "Ni–Ni", "distance_Å": 4.98, "neighbours": 2, "spins": "parallel", "J_meV": -0.5}, {"pair": "Ni–Ni", "distance_Å": 5.92, "neighbours": 2, "spins": "opposed", "J_meV": -10.3}]}, "ground_state": {"method": "r²SCAN+U", "program": "dft", "energy_above_hull_meV_per_atom": 207, "magnetic_order": "antiferromagnetic"}, "notes_on_the_results": {"notes": ["They are fitted to E = −Σ J e·e over pairs of unit vectors, so a positive J favours parallel spins. There are 7 couplings, out to 6.6 Å, which take in those of longer bonds. Of the couplings, 1 is too small to tell from none, and taken as none. The fit misses the energies by 0.05 meV per spin, where those energies span 30 meV per spin.", "All of one atom's couplings add up to: Ni +27.8 meV. In such a sum each counts as positive where it favours this order. In the model, parallel spins lie 30 meV per spin above this order, with the structure held.", "In the model this order is stable against every small turn, so no spiral, canting or other order lies lower.", "The remaining notes are on the crystal's structure and ground state.", "Another structure of this formula, one from the Materials Project in space group P2_1/m, lies 83 meV per atom below the crystal."]}, "run_times": {"this_property": ["r²SCAN+U single point, 14 runs (spin-polarised): from 12 s (24 atoms, 36 k-points) to 62 s (48 atoms, 16 k-points) on 16 vCPUs (Intel Xeon), summing to 5.9 min.", "UppASD, classical Heisenberg Monte Carlo temperature scan with the model's ground state and spin waves (4 spins and 20 couplings per cell, supercells of some thousands of spins): 23 s on 16 vCPUs (AMD EPYC).", "Together these used 1.7 vCPU-hours."]}}